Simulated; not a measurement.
{"formula": "PaOSI", "space_group": "R3m", "property": "relaxed structure and formation energy", "method": {"name": "r²SCAN+rVV10", "program": "dft", "known_error": "On compounds of Pa to Cm in our tests, with or without rVV10, it missed over 50 measured formation enthalpies by 0.07 to 0.08 eV per atom and 147 volumes by 2.2% on average. Its competing phases and elements may have used any of our builds. Put on one zero, their energies agreed within 0.13 meV per atom in nine of ten, but about one magnetic run in fifty ended in another state."}, "notes": ["A learned potential took the relaxation's first steps, and DFT finished it. No distortion of lower symmetry was looked for, except any that an order of spins or orbitals brings, so the crystal may be unstable against one.", "The values with spin–orbit coupling rest on a further run, with no atom moved. All the others leave it out. With Pa to Cm we haven't tested the coupling's effect on the formation energy against measurement, and it can differ much between functionals and between programs.", "The hull is built from a list of measured and predicted phases of these elements, in the same method. Most of those were relaxed by a learned potential and then loosely by DFT, which in a few left the potential's cell as it was.", "In our tests the cohesive energies of Th to Cm missed by up to 1 eV per atom.", "Our list of phases has no other structure of this formula, so none was compared.", "Few compounds of Pa have been made, so a missing competing phase is likelier than usual.", "Protactinium has no stable isotope, so this crystal is radioactive.", "Its two gaps alone don't show whether spin–orbit coupling has inverted the bands.", "Where empty 5f levels set the gap, that in r²SCAN+rVV10 can be far narrower than a hybrid functional's, and we haven't tested it against measurement.", "With spin–orbit coupling a gap in r²SCAN+rVV10 is usually too narrow, unless the bands are inverted, so it needn't be nearer the real one than the gap without."], "structure": {"cell": {"a": 3.861, "c": 21.716}, "sites": [["Pa", "3a", 0, 0, 0], ["O", "3a", 0, 0, 0.3241], ["S", "3a", 0, 0, 0.7416], ["I", "3a", 0, 0, 0.5538]], "relaxed_in": "r²SCAN+rVV10", "before_relaxation": {"source": "a calculated one from the Alexandria database", "space_group": "R3m", "cell": {"a": 3.884, "c": 23.659}, "sites": [["Pa", "3a", 0, 0, 0], ["O", "3a", 0, 0, 0.3245], ["S", "3a", 0, 0, 0.7352], ["I", "3a", 0, 0, 0.562]]}}, "values": {"formation_energy_eV_per_atom": -2.326, "energy_above_hull_meV_per_atom": 13, "cohesive_energy_eV_per_atom": 5.89, "band_gap_eV": 0.98, "gap_is_direct": false, "least_direct_gap_eV": 1.12, "density_g_per_cm3": 7.21, "volume_Å3_per_atom": 23.36, "magnetic_order": "none", "formation_energy_with_spin_orbit_eV_per_atom": -2.34, "band_gap_with_spin_orbit_eV": 0.47, "least_direct_gap_with_spin_orbit_eV": 0.59, "dimensions_of_bonding": 2, "is_polar": true, "nearest_neighbours_Å": {"Pa–O": 2.24, "Pa–S": 2.76, "O–I": 3.17}, "neighbours": {"Pa": "3 O at 2.24 Å, 3 S at 2.76 Å and 3 I at 3.31 Å", "O": "3 Pa at 2.24 Å", "S": "3 Pa at 2.76 Å", "I": "3 O at 3.17 Å and 3 Pa at 3.31 Å"}, "shortest_distances_of_other_pairs_Å": {"Pa–Pa": 3.86}, "lowest_mixture_of_other_formulas": [{"formula": "PaO2I", "space_group": "Cmcm", "share_of_atoms": 0.5, "formation_energy_eV_per_atom": -3.11, "structure_is_by_analogy": true}, {"formula": "PaS2I", "space_group": "Pmmn", "share_of_atoms": 0.5, "formation_energy_eV_per_atom": -1.568, "structure_is_from": "Alexandria"}], "energy_above_that_mixture_meV_per_atom": 13}, "notes_on_the_results": {"notes": ["Through its 3 O, 3 S and 3 I, Pa shares faces with 6 Pa.", "The strongest bonds, judged by their lengths, form layers, and the shortest contact between those is S–I at 3.87 Å.", "The formation energy is relative to tetragonal Pa, O₂ molecules, orthorhombic S₈ and solid I₂.", "No moments survive from a start with parallel spins.", "The band gap is indirect, from Γ to a point near k = (0, 0.24, 0.42). The least direct gap lies at Γ. Here k is in the reciprocal axes of the conventional cell."]}, "run_times": {"relaxation_and_ground_state": ["The learned potential PET-MAD, first guess at the structure, which DFT may not use (4 atoms): 18 s on 4 vCPUs (AMD EPYC).", "r²SCAN+rVV10 single point, 3 runs (4 atoms): from 5 s (196 k-points) to 12 s (400 k-points) on 4 vCPUs (Intel Xeon), summing to 24 s.", "r²SCAN+rVV10 relaxation, 2 runs (4 atoms): 12 s (400 k-points, 2 steps) and 17 s (242 k-points, 7 steps) on 4 vCPUs (Intel Xeon).", "r²SCAN+rVV10 single point with band energies, 2 runs (4 atoms, 256 k-points): 7 s (bands at 29 k-points) and 10 s (bands at 155 k-points) on 4 vCPUs (Intel Xeon).", "r²SCAN+rVV10+SOC single point with band energies (4 atoms, 196 k-points, bands at 12 k-points): 11 s on 4 vCPUs (Intel Xeon).", "r²SCAN+rVV10+SOC single point with band energies (4 atoms, 196 k-points, with a search for the band edges over many further k-points): 4 s on 16 vCPUs (AMD EPYC).", "Together these used 7.7 vCPU-minutes."]}}